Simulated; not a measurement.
{"title": "In (adatom) + Ga (top layer) → In (top layer) + Ga (adatom), on GaSb(110), with its path", "sort": "an adatom's exchange into the top layer", "process": "epitaxy on GaSb from the vapour, or its doping, pretreatment or contamination", "equation": "In (adatom) + Ga (top layer) → In (top layer) + Ga (adatom)", "surface": "GaSb(110): unreconstructed, and the face of cleavage rather than the usual one of growth. It is clean. Before the step it holds one adatom, in the lowest place that was found outside the top layer. The displaced atom ends wherever the lowest path that was found leaves it, which needn't be its own lowest place.", "series": [{"series": "an adatom's exchange into the top layer, as the crystal changes (dopant: In; its sublattice: cation sites; face: (110); cover: none)", "what_changes": "the crystal", "here": "GaSb"}, {"series": "an adatom's exchange into the top layer, as the dopant changes (its sublattice: cation sites; crystal: GaSb; face: (110); cover: none)", "what_changes": "the dopant", "here": "In"}], "method": {"slab": "The slab has 5 atomic layers, and was built at the bulk's r²SCAN+rVV10 lattice constants. Its lowest layer is held, as is the underside's ending of H. The top's reconstruction and cover were chosen, and weren't tested against others. For this record DFT relaxed all but the 24 held atoms of the slab's 73 (Ga₃₀InSb₃₀H₁₂), in a periodic cell of 12.95 by 12.21 Å at 90° (1.58 nm²) that is 25 Å high.", "dft": "Plane-wave PAW DFT in our DFT code, with a cutoff of 510 eV (around which the plane waves fade out), a 2×2 mesh of k-points shifted from Γ by 0.5 and 0.5 of a step, Gaussian smearing of 0.02 eV and a dipole correction. Structures were converged on r²SCAN+rVV10's own forces, to 0.03 eV/Å unless a doubt says otherwise, by our optimiser, in which a learned potential only chooses the next point. Each energy is then a single point with a search for lower electronic states, magnetic ones included. The values in HSE06-D3(BJ), rev-vdW-DF2 and RPBE are such single points on r²SCAN+rVV10's structures, and not those methods' own minima or saddles. RPBE has no dispersion term, so can put a state that dispersion binds, as it does a large adsorbed molecule, far too high.", "search": "Paths were searched with the potential PET-MAD (PET-MAD-S 1.6, learned from r²SCAN without spin), with D3(BJ) added. It relaxed 28 chains of images to 7 given ends, and found 28 paths, repeats included. 3 of the lowest paths were then tried in DFT. The record gives one that runs downhill from the gas if there is one, and otherwise the lowest, preferring those without side reactions. Each saddle has a negative curvature in DFT, and was followed down on both sides. A lower path, or another reaction altogether, may exist.", "zero_point_terms": "They are harmonic, from the vibrations of 7 atoms at and around the reacting bonds, with all the others held. Each is for r²SCAN+rVV10's own states, and needn't suit a method whose value is between others.", "warnings": "The optimiser's points go through the program's interface for dynamics, which can warn of a trajectory's energy whenever the search jumps to an unrelated structure. A real change of electronic state at a given structure shows against its single point, and is then listed as a doubt."}, "known_errors": ["This sort of step hasn't been checked against measurements. Where 17 of our saddles' energies from the gas were set against experiments, mostly for small molecules on silicon and metals, r²SCAN+rVV10 was off by 0.38 eV on average (70% of their mean size), and too low in 16. On the same structures the error was 0.30 eV (55%) in rev-vdW-DF2, 0.28 eV (51%) in RPBE.", "In 94 random steps of this kind, a second search with two to four times the tries found a path more than 0.1 eV lower, or one with no barrier, in 6, where barriers averaged 1.0 eV. Six slower ones hadn't ended, and neither search can find a mechanism that wasn't among its routes.", "On our structures, mostly of non-metals, VASP's single points repeated 133 of r²SCAN+rVV10's barriers to 0.008 eV on average (1% of their mean size), and 159 reaction energies to 0.012 eV (1%). A finer k-mesh moved such values by under 0.01 eV on average (under 1%), and by 0.17 eV at most.", "Energies are electronic ones, extrapolated to no smearing, with no zero-point, thermal or entropy terms and no spin–orbit coupling. They hold for this slab and coverage, and the slab's size wasn't varied for this case."], "reacting_bonds": {"site_and_mechanism": "the In adatom takes a top Ga atom's place, and pushes it out onto the surface"}, "outcome": "Two saddles were found on the path.", "values": [{"quantity": "barrier", "definition": "The energy of saddle 2 less that of the surface before the step. It's the path's largest rise from a minimum to a later saddle.", "eV": {"r²SCAN+rVV10": 1.03, "HSE06-D3(BJ)": 1.09, "rev-vdW-DF2": 0.82, "RPBE": 0.92}, "agreement": "The slab's 3 methods with dispersion span 0.27 eV, or 26% of r²SCAN+rVV10's value.", "zero_point_term_to_add_eV": {"r²SCAN+rVV10": -0.01}}, {"quantity": "reverse barrier", "definition": "The energy of saddle 2 less that of the path's end. It's the largest such rise on the way back from the path's end.", "eV": {"r²SCAN+rVV10": 0.73, "HSE06-D3(BJ)": 0.79, "rev-vdW-DF2": 0.57, "RPBE": 0.59}, "agreement": "The slab's 3 methods with dispersion span 0.22 eV, or 30% of r²SCAN+rVV10's value.", "zero_point_term_to_add_eV": {"r²SCAN+rVV10": -0.01}}, {"quantity": "reaction energy", "definition": "The energy of the path's end less that of the surface before the step. It's negative where the step releases energy. The product is the minimum in which this path ends, and may not be the lowest.", "eV": {"r²SCAN+rVV10": 0.3, "HSE06-D3(BJ)": 0.3, "rev-vdW-DF2": 0.26, "RPBE": 0.33}, "agreement": "The slab's 3 methods with dispersion agree on the sign, and span 0.04 eV, or 13% of r²SCAN+rVV10's value. RPBE, without dispersion, has the same sign as r²SCAN+rVV10.", "zero_point_term_to_add_eV": {"r²SCAN+rVV10": 0.0}}], "rate_constants": {"about": "log₁₀ of rates in s⁻¹ over one saddle at one site, by harmonic transition-state theory. Each takes its method's energies, and r²SCAN+rVV10's quantum vibrations of the atoms that the zero-point terms cover, with those under 50 cm⁻¹ raised to that. The spread is that of the methods with dispersion. It isn't the whole error, since tunnelling, other paths, anharmonic motion and the other atoms' entropy are left out. None is given where a barrier is too low for the theory, or from a molecule that the method binds by under 3kT. They haven't been checked against measurements, and aren't rates of growth or etching.", "tables": [{"of": "From the surface before the step over saddle 2.", "rates": [{"celsius": 400, "log10_per_second": {"r²SCAN+rVV10": 5.1, "HSE06-D3(BJ)": 4.6, "rev-vdW-DF2": 6.6, "RPBE": 5.8}, "spread_in_decades": 2.0}, {"celsius": 550, "log10_per_second": {"r²SCAN+rVV10": 6.5, "HSE06-D3(BJ)": 6.1, "rev-vdW-DF2": 7.7, "RPBE": 7.1}, "spread_in_decades": 1.6}, {"celsius": 700, "log10_per_second": {"r²SCAN+rVV10": 7.4, "HSE06-D3(BJ)": 7.1, "rev-vdW-DF2": 8.5, "RPBE": 8.0}, "spread_in_decades": 1.4}]}, {"of": "Backwards from the path's end over saddle 2.", "rates": [{"celsius": 400, "log10_per_second": {"r²SCAN+rVV10": 7.1, "HSE06-D3(BJ)": 6.6, "rev-vdW-DF2": 8.3, "RPBE": 8.1}, "spread_in_decades": 1.7}, {"celsius": 550, "log10_per_second": {"r²SCAN+rVV10": 8.1, "HSE06-D3(BJ)": 7.7, "rev-vdW-DF2": 9.1, "RPBE": 8.9}, "spread_in_decades": 1.4}, {"celsius": 700, "log10_per_second": {"r²SCAN+rVV10": 8.8, "HSE06-D3(BJ)": 8.4, "rev-vdW-DF2": 9.6, "RPBE": 9.5}, "spread_in_decades": 1.2}]}]}, "notes": ["HSE06-D3(BJ)'s values are less sure, since the program warned of the surface before the step and the path's end (dispersion reference change)."], "states": {"about": "All of these are r²SCAN+rVV10's, unless a key names another method. An atom's number is its place in the cell, and a bonded neighbour is any atom within about 1.3 times the sum of the covalent radii, which at a saddle can be a mere contact. Energies count from the surface before the step, with any arriving gas far away. An imaginary wavenumber is from DFT's curvature along a direction that the optimiser's model gave, so its size is a lower limit. Atoms' moments are Hirshfeld's. A slab's gap and edges are those of the whole thin slab at its k-points, surface states and underside included, so they aren't the material's own. Those points omit Γ, so they can overstate even the slab's gap, and serve only to compare states. The dipole is the whole cell's, and is positive where its positive end is on top.", "in_order": [{"state": "the surface before the step", "is": "a minimum", "energy_eV": 0.0, "bonded_neighbours_Å": {"In73": "Ga9 2.83, Sb11 3.28, Sb12 3.28", "Ga9": "Sb21 2.65, Sb6 2.67, Sb5 2.67, In73 2.83"}, "bader_charges_e": {"In73": 0.37, "Ga9": 0.15}, "moments_muB": {"cell": 1.0, "In73": 0.34, "Ga9": 0.22}, "gap_eV": {"r²SCAN+rVV10": 0.62, "HSE06-D3(BJ)": 0.79}, "band_edges_from_the_vacuum_eV": {"r²SCAN+rVV10": {"highest_filled": -4.33, "lowest_empty": -3.71}, "HSE06-D3(BJ)": {"highest_filled": -4.34, "lowest_empty": -3.56}}, "dipole_e_Å": 0.18}, {"state": "the path's start", "is": "a minimum", "energy_eV": 0.0}, {"state": "saddle 1", "is": "a saddle", "energy_eV": 0.14, "imaginary_wavenumber_per_cm": 25, "bonded_neighbours_Å": {"In73": "Ga9 2.82, Sb12 3.24", "Ga9": "Sb21 2.63, Sb5 2.65, Sb6 2.69, In73 2.82"}, "bader_charges_e": {"In73": 0.35, "Ga9": 0.14}, "moments_muB": {"cell": 1.0, "In73": 0.38, "Ga9": 0.24}, "gap_eV": {"r²SCAN+rVV10": 0.67, "HSE06-D3(BJ)": 0.88}, "dipole_e_Å": 0.18, "other_bonds_since_the_reactants": "Sb11–In73 parted"}, {"state": "intermediate 1", "is": "a minimum", "energy_eV": 0.02, "other_bonds_since_the_reactants": "Sb6–In73 formed, and Sb11–In73 parted"}, {"state": "saddle 2", "is": "a saddle", "energy_eV": 1.03, "imaginary_wavenumber_per_cm": 26, "bonded_neighbours_Å": {"In73": "Ga9 2.69, Sb6 2.99, Sb21 3.13, Sb12 3.39", "Ga9": "In73 2.69, Sb5 2.76, Sb21 2.90"}, "bader_charges_e": {"In73": 0.39, "Ga9": 0.2}, "moments_muB": {"cell": 1.0, "Sb6": 0.25, "Sb5": 0.23, "Ga9": 0.15}, "gap_eV": {"r²SCAN+rVV10": 0.45, "HSE06-D3(BJ)": 0.62}, "dipole_e_Å": 0.11, "other_bonds_since_the_reactants": "Sb6–In73 and Sb21–In73 formed, and Sb6–Ga9 and Sb11–In73 parted"}, {"state": "the path's end", "is": "a minimum", "energy_eV": 0.3, "bonded_neighbours_Å": {"In73": "Sb6 2.81, Sb21 2.82, Sb5 2.82, Ga9 2.99", "Ga9": "Ga8 2.71, In73 2.99, Sb11 3.14"}, "bader_charges_e": {"In73": 0.36, "Ga9": 0.22}, "moments_muB": {"cell": 1.0, "Ga9": 0.24, "Ga8": 0.17, "In73": 0.17}, "gap_eV": {"r²SCAN+rVV10": 0.57, "HSE06-D3(BJ)": 0.77}, "dipole_e_Å": 0.11, "other_bonds_since_the_reactants": "Sb5–In73, Sb6–In73, Ga8–Ga9, Ga9–Sb11 and Sb21–In73 formed, and Sb5–Ga9, Sb6–Ga9, Ga9–Sb21, Sb11–In73 and Sb12–In73 parted"}]}, "structures": {"about": "Positions in Å of the reacting groups and the atoms that hold them, with the vacuum along +z. The slab is periodic in its plane, so two bonded atoms may be printed a cell apart. The minima and saddles are r²SCAN+rVV10's.", "the path's start": "Sb5 6.51 4.33 16.34; Sb6 10.75 4.33 16.33; Ga8 4.33 5.55 15.57; Ga9 8.63 5.90 15.94; Sb11 6.52 10.38 16.20; Sb12 10.75 10.38 16.20; Sb21 8.63 7.49 13.81; In73 8.63 8.25 17.53", "saddle 1": "Sb5 6.51 4.32 16.34; Sb6 10.78 4.32 16.32; Ga8 4.34 5.56 15.57; Ga9 8.61 5.86 15.87; Sb11 6.49 10.34 16.27; Sb12 10.76 10.40 16.16; Sb21 8.62 7.50 13.81; In73 9.75 7.72 17.67", "saddle 2": "Sb5 6.51 4.33 16.32; Sb6 10.89 4.31 16.36; Ga8 4.31 5.50 15.55; Ga9 7.18 7.00 16.33; Sb11 6.45 10.30 16.22; Sb12 10.79 10.30 16.20; Sb21 8.61 7.48 13.86; In73 9.84 7.09 16.71", "the path's end": "Sb5 6.32 4.04 16.31; Sb6 10.88 4.21 16.39; Ga8 4.34 5.72 15.79; Ga9 6.24 7.34 16.86; Sb11 6.46 10.40 16.19; Sb12 10.80 10.34 16.29; Sb21 8.62 7.59 13.81; In73 8.56 5.71 15.91"}, "run_times": ["relaxations with the learned potential PET-MAD and D3(BJ), 6 runs (73 atoms): 25 to 56 s each on 8 vCPUs (AMD EPYC, Intel Xeon).", "r²SCAN+rVV10 relaxation in our DFT code, with the learned potential PET-MAD choosing the steps, 5 runs (73 atoms): 334 to 554 s each on 16 vCPUs (AMD EPYC).", "r²SCAN+rVV10 single point in our DFT code, with a search for lower electronic states, 19 runs (73 atoms): 189 to 554 s each on 16 vCPUs (AMD EPYC, Intel Xeon).", "search for the step's paths with the learned potential PET-MAD and D3(BJ), 2 runs (73 atoms): 1,270 to 1,852 s each on 16 vCPUs (AMD EPYC).", "r²SCAN+rVV10 search for saddles and their ends in our DFT code, with the learned potential PET-MAD choosing the steps, 2 runs (73 atoms): 7,541 to 13,511 s each on 16 vCPUs (AMD EPYC, Intel Xeon).", "rev-vdW-DF2 single point in our DFT code, with a search for lower electronic states (73 atoms): 115 s on 16 vCPUs (AMD EPYC).", "RPBE single point in our DFT code, with a search for lower electronic states (73 atoms): 154 s on 16 vCPUs (AMD EPYC).", "HSE06-D3(BJ) single point in our DFT code, with a search for lower electronic states (73 atoms): 28 s on one H200.", "rev-vdW-DF2 single points on 3 structures in our DFT code, with a search for lower electronic states (73 atoms): 808 s on 16 vCPUs (AMD EPYC).", "RPBE single points on 3 structures in our DFT code, with a search for lower electronic states (73 atoms): 670 s on 16 vCPUs (AMD EPYC).", "HSE06-D3(BJ) single points on 3 structures in our DFT code, with a search for lower electronic states (73 atoms): 61 s on one H200.", "r²SCAN+rVV10 force constants by finite differences in our DFT code, 9 runs (73 atoms): 1,160 to 3,009 s each on 16 vCPUs (AMD EPYC, Intel Xeon).", "rev-vdW-DF2 single points on 5 structures in our DFT code, with a search for lower electronic states (73 atoms): 675 s on 16 vCPUs (AMD EPYC).", "RPBE single points on 5 structures in our DFT code, with a search for lower electronic states (73 atoms): 619 s on 16 vCPUs (AMD EPYC).", "HSE06-D3(BJ) single points on 5 structures in our DFT code, with a search for lower electronic states (73 atoms): 117 s on one H100."]}